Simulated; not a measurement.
{"formula": "YSb3O9", "space_group": "P2_1/m", "property": "barrier to an ion's migration", "of": {"ion": "Y", "charge": 3, "mechanism": "vacancy", "path": "the easiest"}, "method": {"name": "r²SCAN in a supercell, on paths from nudged elastic bands in the learned potential PET-MAD", "program": "The DFT code, with UPET 0.3.1 and ASE 3.30 for the paths", "known_error": ""}, "notes": ["The barrier is the least energy, above the lowest form of one isolated vacancy, at which the hops that were found join into an endless path. The energy to make the vacancy, its binding to other defects, and zero-point motion are left out.", "The supercell has 52 atoms and repeats every 9.1 Å, with the crystal's lattice held. The vacancy is made by removing Y³⁺, against a uniform background charge, so no polaron goes with it. A real vacancy may take a lower charge than that.", "The potential's own figures and the size corrections come from structures that the learned potential PET-MAD relaxed and DFT didn't. The potential was trained on r²SCAN, and has no notion of charge.", "Each energy has its own size correction, for the strain between the defect and its periodic copies, which the potential finds in a cell of 312 atoms. By a sum over point charges, the charge's interaction with its copies makes the barrier too high by about 3.0 eV divided by the static permittivity, which wasn't calculated.", "Fixed settings of the search for hops, unless a run says otherwise: BFGS relaxes the defect's forms to 0.015 eV/Å or for 150 steps, whichever comes first. Each hop is first relaxed halfway along, in up to 5 of the roomiest ways past the atoms in between. Only hops that may bear on a barrier, and a few more, get a band, by one of those ways. Another way gets one only if its middle lies below that band's top, so a lower way can be missed. A band starts with 5 to 9 images between its ends, and has springs of 1 eV/Å² and the improved tangent. FIRE moves it to 0.3 eV/Å or for 25 steps, and then, with its top image climbing and looser limits for the others, to 0.04 eV/Å or for 80 steps. A band that passes a resting place is split there. A top image that hasn't settled is then moved on its own, by BFGS. A hop is given up if its ends relax to other places, if over 0.12 eV/Å is left on its top image, or if an atom jumps over 2.2 Å between images. In a larger cell BFGS relaxes each form and saddle to 0.01 eV/Å or for 110 steps, with a saddle kept from moving along its unstable mode, or along its band if none is found. It counts as lost there if its fastest atom's distance to one of its 4 nearest neighbours changes by over 0.3 Å. Any band still running 120 minutes into the search is stopped, and so is any relaxation at 180 minutes.", "Fixed settings of the denser bands in PET-MAD: up to 12 hops that still have no saddle, and may decide the easiest path or the barrier that was asked for, get such bands from two starts, and keep the lower. Those have 7 to 35 images between their ends, whatever number the run has set, and springs of 5 eV/Å². FIRE moves them whole for up to 250 steps, and only then do their top images climb, by BFGS. They are given up 220 minutes into the search, and in this potential the search's other two limits on time are 180 minutes longer than usual.", "Fixed settings of DFT's correction of a hop: it takes up to 10 quasi-Newton steps, which start from the potential's force constants and move no atom over 0.2 Å. They end once the next is predicted to change the energy by under 0.02 eV, or 0.06 after the last that is allowed, and that change is added. A saddle whose first forces reach 0.15 eV/Å (rms) is also tested by a step off it, if any step is left.", "The values leave out spin–orbit coupling.", "The remaining notes are on the crystal's structure and ground state.", "The gap in r²SCAN is typically 20 to 30% too narrow, by our tests."], "caution": "Some of these results are doubtful; see the notes after them.", "values": {"barrier_eV": 3.87, "path_crosses_the_crystal": "along b", "hops_calculated_in_DFT": [{"between": "two Y sites", "length_Å": 3.87, "saddle_above_the_lowest_form_eV": 3.87}], "neighbours_of_the_moving_ion": {"at_the_limiting_saddle": "3 O at 2.02 to 2.13 Å, 3 more O at 2.55 to 2.68 Å and 4 Sb at 2.99 to 3.45 Å", "nearest_other_atom_there": "O at 3.03 Å", "nearest_O_there_had_they_not_moved": "1.38 to 1.93 Å", "nearest_O_when_it_is_on_its_lattice_site": "8 at 2.30 to 2.49 Å"}, "size_correction_in_the_barrier_eV": -0.41, "by_the_learned_potential_alone": {"barrier_eV": 3.61, "energies_along_the_limiting_hop_without_size_correction_eV": [0.0, 0.61, 1.92, 3.25, 4.03, 3.25, 2.09, 0.67, 0.01], "limiting_hop_bows_by_Å": 0.6}}, "structure": {"cell": {"a": 5.32, "b": 7.409, "c": 8.081, "beta": 93.74}, "sites": [["Y", "2e", 0.0338, 0.25, 0.4347], ["Sb", "2a", 0, 0, 0], ["Sb", "4f", 0.4701, 0.0052, 0.6981], ["O", "2e", 0.1157, 0.25, 0.9844], ["O", "2e", 0.3375, 0.25, 0.6557], ["O", "2e", 0.4099, 0.25, 0.3097], ["O", "4f", 0.1444, 0.5615, 0.7797], ["O", "4f", 0.2632, 0.5408, 0.4719], ["O", "4f", 0.3227, 0.5661, 0.1135]], "relaxed_in": "r²SCAN", "starting_structure": "a guess, made by putting other elements into another crystal's structure, and relaxing or resizing it with learned potentials"}, "ground_state": {"method": "r²SCAN", "program": "dft", "energy_above_hull_meV_per_atom": 0, "magnetic_order": "none"}, "notes_on_the_results": {"notes": ["On the potential's vacancy and saddle, r²SCAN found forces of 0.45 eV/Å (rms). Relaxing them in r²SCAN moved atoms by up to 0.09 Å. That took 2 steps for the vacancy and 3 steps for the saddle.", "No barrier is given for all three directions, since Y's sites don't join up in all three directions by hops of up to 6.3 Å, the longest that the search follows.", "The potential's own barrier is rough, as any over 3 eV is, since a potential learns few cells that are so squeezed.", "In the supercell the potential has 4.03 eV for the saddle that limits its own easiest path, and on the same structures, with no atom moved, a second potential, PET-OMat, has 3.86 eV.", "The search follows a limited number of forms and hops, and can miss a lower path. Of 3 candidate hops, 1 was followed to a saddle.", "The remaining notes are on the crystal's structure and ground state.", "Learned potentials relaxed some other structures of this formula and put them higher, and DFT didn't calculate them, so one may still be lower."]}, "run_times": {"this_property": ["The learned potential PET-MAD, relaxations and nudged elastic bands for a vacancy's hops, then single points of the smaller cell in PET-OMat (51 atoms, at least 1 path, minima and saddles relaxed again with 311 atoms): 2.4 min on 16 vCPUs (Intel Xeon).", "The learned potential PET-MAD, finite-difference Hessian to precondition DFT's steps, 2 runs (51 atoms): 55 s each on 4 vCPUs (AMD EPYC).", "r²SCAN single point, 8 runs (51 atoms, 1 k-point, charged cell): 9 to 13 s each on 4 vCPUs, summing to 86 s.", "Together these used 52 vCPU-minutes."]}}